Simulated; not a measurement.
{"formula": "MoF4", "space_group": "P4_2/mnm", "property": "magnetic ordering temperature, exchange couplings and magnons", "method": {"name": "r²SCAN+U+rVV10 (U = 2.7 eV on Mo) fit to collinear orders' energies, with a classical Monte Carlo", "program": "The DFT code and UppASD 6.0.2", "known_error": "On oxides and fluorides with a U it was mostly too low, and came within a quarter of the measured ordering temperature for 7 of 9 in our first test but only 1 of 11 in a second, where it gave 0.1 to 2 times the measured one, and it was far too high for a ferromagnetic iodide."}, "notes": ["The couplings are from the energies of collinear orders, with the relaxed crystal held. 14 runs were made, in cells of up to 40 atoms. The k-meshes have 16 to 32 points.", "The magnons are from linear spin-wave theory without anisotropy.", "The Curie–Weiss temperature is much rougher than an ordering temperature, and can have the wrong sign where couplings compete.", "A coupling's neighbours are the number of such pairs that an atom of its first site has, on average.", "With the same couplings, quantum spins S would have mean-field and Curie–Weiss temperatures (S + 1)/S times as large as these classical ones.", "With a U the couplings and magnons may still be too strong. Classical spins order too low, which can hide that in the temperature.", "The remaining notes are on the crystal's structure and ground state.", "r²SCAN+U+rVV10 can choose the wrong magnetic order, or give one to a crystal that really has none."], "caution": "Some of these results are doubtful; see the notes after them.", "values": {"neel_temperature_K": null, "mean_field_temperature_K": 132, "curie_weiss_temperature_K": -135, "model_keeps_the_order": true, "magnon_bandwidth_meV": 34, "fastest_magnon_speed_km_per_s": 20, "slowest_magnon_speed_km_per_s": 0.83, "mean_spins_with_what_they_induce_μB": {"Mo": 2.0}, "chief_couplings": [{"pair": "Mo–Mo", "distance_Å": 3.4, "neighbours": 1, "spins": "opposed", "J_meV": -4.3}, {"pair": "Mo–Mo", "distance_Å": 4.07, "neighbours": 2, "spins": "opposed", "J_meV": -14.8}, {"pair": "Mo–Mo", "distance_Å": 4.8, "neighbours": 8, "spins": "half opposed", "J_meV": -0.1}, {"pair": "Mo–Mo", "distance_Å": 5.3, "neighbours": 2, "spins": "parallel", "J_meV": 0.01}, {"pair": "Mo–Mo", "distance_Å": 6.15, "neighbours": 2, "spins": "opposed", "J_meV": -0.01}, {"pair": "Mo–Mo", "distance_Å": 7.38, "neighbours": 4, "spins": "parallel", "J_meV": 0.0}]}, "structure": {"cell": {"a": 8.07, "c": 4.067}, "sites": [["Mo", "4f", 0.149, 0.149, 0], ["F", "4g", 0.1051, 0.8949, 0], ["F", "4g", 0.3597, 0.6403, 0], ["F", "8i", 0.1253, 0.3753, 0]], "relaxed_in": "r²SCAN+U+rVV10 (U = 2.7 eV on Mo)", "starting_structure": "a guess, made by putting other elements into another crystal's structure, and relaxing or resizing it with learned potentials"}, "ground_state": {"method": "r²SCAN+U+rVV10", "program": "dft", "energy_above_hull_meV_per_atom": 32, "magnetic_order": "antiferromagnetic"}, "notes_on_the_results": {"notes": ["They are fitted to E = −Σ J e·e over pairs of unit vectors, so a positive J favours parallel spins. There are 6 couplings, out to 7.4 Å, which take in those of longer bonds. The fit misses the energies by 0.00 meV per spin, where those energies span 34 meV per spin.", "All of one atom's couplings add up to: Mo +34.1 meV. In such a sum each counts as positive where it favours this order. In the model, parallel spins lie 34 meV per spin above this order, with the structure held.", "In the model this order is stable against every small turn, so no spiral, canting or other order lies lower.", "In a classical Monte Carlo (UppASD) it orders at 10 K, against 132 K in mean field. Its couplings of over a twentieth of the strongest join the spins only into chains. The Monte Carlo's figure then rests on what little holds the order together, and on the shape of the sample that was simulated, so it isn't given as a value. Whether and where the real crystal orders would also depend on quantum fluctuations and on the anisotropy, which is left out.", "The remaining notes are on the crystal's structure and ground state.", "Another structure of this formula, one built by analogy with a form of CrF₄, in space group C2/c, lies 18 meV per atom below the crystal.", "A U works against bonds between atoms of Mo or W, and favours moments in their place. In this crystal, atoms of Mo or W have moments, and their polyhedra share edges or faces. Not all such neighbours really bond. But if these do, their moments, their couplings and the gap may be false, and a form with shorter bonds may be more stable.", "The gap in r²SCAN+U+rVV10 may be too narrow, but a U on Mo or W can also open a gap in a crystal that is really a metal."]}, "run_times": {"this_property": ["r²SCAN+U+rVV10 single point, 11 runs (40 atoms, spin-polarised): from 5 s to 20 s (both of those: 16 k-points) on 16 vCPUs, summing to 2.0 min.", "r²SCAN+U+rVV10 single point, 3 runs (20 atoms, 32 k-points, spin-polarised): 11 to 15 s each on 4 vCPUs (AMD EPYC), summing to 38 s.", "UppASD, classical Heisenberg Monte Carlo temperature scan with the model's ground state and spin waves (8 spins and 76 couplings per cell, supercells of some thousands of spins): 34 s on 16 vCPUs (AMD EPYC).", "Together these used 44 vCPU-minutes."]}}